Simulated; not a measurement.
{"fragment": "Ni(CH2CHCH2)", "formula": "NiC3H5", "face": "Ni(111)", "about": "Part of a network of reactions for the thermal atomic layer deposition of Ni on itself. The slab was cut from the crystal at rev-vdW-DF2's lattice (a = 3.497 Å), and is 6.1 Å thick, with its lowest 50% of atoms held. It's a magnet in rev-vdW-DF2, with up to 0.7 μB on an atom, and the learned potentials that proposed its structures take no spin. In rev-vdW-DF2's tests of this slab with Cl, CO and an adatom, a finer k-mesh than the energies' moved an energy of adsorption by up to 0.01 eV (0.8%), a wider cell (where the site was the same) by 0.007 eV (0.4%), and more held layers by 0.01 eV (0.6%), where the percentages are of those energies' mean size. r²SCAN+rVV10 makes the clean slab a stronger magnet than rev-vdW-DF2 does (0.81 μB an atom against 0.65), and can stand apart on it: counted from CH₄ and H₂, it puts a C atom 0.48 eV higher, against at most 0.13 on the pure metals without spin.", "method": "Plane-wave PAW DFT. rev-vdW-DF2 made the structures and vibrations, from starts that learned potentials proposed, and r²SCAN+rVV10, optB88-vdW and RPBE are single points on those structures. optB88-vdW is close kin to rev-vdW-DF2, so their agreement shows little, and RPBE has no dispersion, so it binds large fragments too weakly. A star marks what is adsorbed. Each fragment is alone in its cell on a clean face, where a film that grows is crowded and rough. Energies are electronic, with no zero-point energy unless they say so. The slab is Ni64, with its lowest 32 atoms held, in a cell of 0.85 nm² by 22.5 Å, with a dipole correction. Its k-mesh is 2×2 shifted for structures and 3×3 shifted for energies, which are extrapolated from a Gaussian smearing of 0.2 eV. Each energy had a search for lower electronic states. rev-vdW-DF2's also tested for a magnet, and the other methods have spin only where it found one. Free molecules and solids were relaxed in rev-vdW-DF2 too, in cells and meshes of their own, and each method has one cutoff for them and the slab. Atoms count as bonded within 1.22 times the sum of their covalent radii plus 0.1 Å, and hollows of different stacking aren't told apart. Wavenumbers are with the slab held still, so by the reduced mass the stretch of a bond to one of its atoms is too low, by up to about half where that atom is much the lighter.", "search": "The learned potential PET-MAD relaxed 112 starts, which were made by docking it at random sites. It then tried 64 changes to the lowest. Another learned potential relaxed 144 more starts. DFT relaxed 5 of the proposed structures.", "known_errors": ["Against 9 binding energies of H, O and small molecules on Ru, Rh and Ir, derived from measurements, the mean absolute error was 0.33 eV (29% of the mean size) in rev-vdW-DF2, 0.49 (43%) in r²SCAN+rVV10, 0.33 (29%) in optB88-vdW and 0.29 (25%) in RPBE. In rev-vdW-DF2, all of them were too strong. RPBE's error is mostly that of NH₃ and two alkanes, which it binds too weakly or not at all. In rev-vdW-DF2, 7 differences between them of over 0.2 eV (0.61 on average) were 25% off, and 100% had the right sign. So rev-vdW-DF2 missed our pass mark (0.2 eV and 25%, with differences under 50% off and 85% right in sign). Trends between faces are barely tested. No measured case had a halogen, a precursor or a large ligand, or was on Mo or a compound.", "In all 26 whole reactions that were checked against tabulated enthalpies (of metal halides, carbonyls and RuO₄), all four methods put the way from the gaseous precursor to the film too far uphill, by a mean 1.6 to 1.9 eV a molecule (47% to 57% of the mean size). Their spread doesn't show this error, and how it's shared among the steps is unknown.", "A random 75 early fragments were searched again, about three times as hard and from another seed. In rev-vdW-DF2 that found a state over 0.1 eV lower (3% of a mean formation energy) in 6 of them, by at most 0.8 eV. The larger ones among them had had about 50 to 65 starts on PET-MAD, where later ones have 112."], "first_starts_that_became_something_else_on_PET-MAD": {"Ni* + CH2CHCH2*": 5, "NiH(CH2CHCH)*": 3, "Ni(CH2CHCH)* + H*": 2, "NiH* + CH2CHCH*": 1, "others": 1}, "formation_energy_eV": {"reaction": "Ni(solid) + 3 CH4(g) → Ni(CH2CHCH2)* + 3.5 H2(g)", "rev-vdW-DF2": 3.07, "r²SCAN+rVV10": 3.46, "optB88-vdW": 2.98, "RPBE": 3.77, "range": "0.79 eV, 24% of their mean size (0.48 eV without RPBE)", "signs": "agree"}, "in_rev-vdW-DF2": {"bonded": "Ni to 3 Ni", "bonds_to_the_slab_Å": {"Ni1–Ni(s)": [2.32, 2.35, 2.35]}, "own_bonds_Å": {"Ni1–C2": 2.02, "C2–H3": 1.09, "C2–H4": 1.09, "Ni1–C5": 1.98, "C2–C5": 1.41, "C5–H6": 1.09, "Ni1–C7": 2.02, "C5–C7": 1.41, "C7–H8": 1.09, "C7–H9": 1.09}, "bader_charge_e": 0.21, "bader_charges_e": {"Ni1": 0.28, "C2": -0.13, "H3": 0.05, "H4": 0.05, "C5": -0.06, "H6": 0.05, "C7": -0.13, "H8": 0.05, "H9": 0.05}, "work_function_eV": {"clean": 5.33, "with_it": 4.51}, "d_band_centre_of_the_bonded_atoms_when_clean_eV": -1.46, "moment_of_the_cell_μB": {"clean": 41.45, "with_it": 41.09}, "largest_move_of_a_slab_atom_Å": 0.03, "wavenumbers_cm-1": "47 54 60 89 101 159 346 356 407 483 654 697 864 883 890 946 1002 1194 1205 1374 1451 1472 3018 3021 3053 3119 3120", "poses_and_their_eV_above_it_on_the_structures_mesh": [["Ni to 3 Ni", 0.0], ["Ni to 3 Ni; C to 3 Ni", 0.11], ["Ni to 3 Ni; C to 3 Ni", 0.14], ["Ni to 3 Ni; C to 1 Ni (×3)", 0.18]], "structure_Å": "Ni1 0.00 0.00 1.84; C2 0.61 1.05 3.45; H3 0.60 2.14 3.42; H4 1.59 0.59 3.62; C5 -0.58 0.33 3.70; H6 -1.53 0.88 3.79; C7 -0.60 -1.06 3.45; H8 0.30 -1.67 3.62; H9 -1.54 -1.60 3.42; Ni(s) -1.22 0.70 -0.01; Ni(s) 0.04 -1.47 0.01; Ni(s) 1.29 0.69 0.01"}, "run_times": ["a search for a fragment's poses with the learned potential PET-MAD (73 atoms): 407 s on 16 vCPUs (AMD EPYC).", "relaxations with a learned potential, and not DFT (73 atoms): 25 s on one shared H100.", "rev-vdW-DF2 relaxation of a slab, 6 runs (64 to 73 atoms): 78 to 689 s each on 16 vCPUs (AMD EPYC, Intel Xeon).", "rev-vdW-DF2 single point on a slab, with a search for lower electronic states, 3 runs (64 to 73 atoms): 144 to 168 s each on 16 vCPUs (AMD EPYC, Intel Xeon).", "r²SCAN+rVV10 single point on a slab, with a search for lower electronic states, 2 runs (64 to 73 atoms): 550 to 576 s each on 16 vCPUs (AMD EPYC, Intel Xeon).", "optB88-vdW single point on a slab, with a search for lower electronic states, 2 runs (64 to 73 atoms): 158 to 560 s each on 16 vCPUs (AMD EPYC, Intel Xeon).", "RPBE single point on a slab, with a search for lower electronic states, 2 runs (64 to 73 atoms): 263 to 316 s each on 16 vCPUs (Intel Xeon).", "rev-vdW-DF2 force constants of an adsorbate by finite differences in the DFT code, 2 runs (73 atoms): 498 to 527 s each on 16 vCPUs (AMD EPYC)."]}